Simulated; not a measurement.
{"formula": "Mg3ZnTe4", "space_group": "P-43m", "property": "effective masses", "method": {"name": "r²SCAN+rVV10 without spin–orbit coupling or phonons, as the bare bands' conductivity masses, averaged over each edge's carriers at 300 K", "program": "The DFT code and BoltzTraP2 26.3.1", "known_error": "In our tests against HSE06 with spin–orbit coupling, r²SCAN's mean masses were 8% off for the electrons of 12 semiconductors and 13% off for the holes of nine, which were mostly too light."}, "notes": ["The distance to the next band is the least at one k-point, among the states within 0.1 eV of the edge.", "Spin–orbit coupling on its heavy atoms can change the masses markedly.", "Spin–orbit coupling splits a degenerate valence top, and in our tests on nine cubic crystals made the holes' density-of-states mass 1.8 times lighter.", "The remaining notes are on the crystal's structure and ground state.", "The gap in r²SCAN+rVV10 is typically 20 to 30% too narrow, by our tests.", "With spin–orbit coupling a gap in r²SCAN+rVV10 is usually too narrow, so it needn't be nearer the real one than the gap without."], "caution": "Some of these results are doubtful; see the notes after them.", "structure": {"cell": {"a": 6.351}, "sites": [["Mg", "3c", 0, 0.5, 0.5], ["Zn", "1a", 0, 0, 0], ["Te", "4e", 0.242, 0.242, 0.242]], "relaxed_in": "r²SCAN+rVV10", "starting_structure": "a calculated one from the Alexandria database"}, "values": {"electron_mass_mₑ": 0.24, "electron_density_of_states_mass_mₑ": 0.32, "effective_density_of_conduction_states_at_300_K_per_cm3": 4.5e+18, "conduction_bottom_at": "R", "distance_to_the_next_conduction_band_eV": 0.54, "hole_mass_mₑ": 0.85, "hole_density_of_states_mass_mₑ": 2.8, "effective_density_of_valence_states_at_300_K_per_cm3": 1.2e+20, "valence_top_at": "Γ", "distance_to_the_next_valence_band_eV": 0.0}, "ground_state": {"method": "r²SCAN+rVV10", "program": "dft", "energy_above_hull_meV_per_atom": 15, "magnetic_order": "none"}, "notes_on_the_results": {"notes": ["Three bands meet at the valence top.", "HSE06 puts the conduction bottom at Γ, so the electrons' masses may differ from these."]}, "run_times": {"this_property": ["r²SCAN+rVV10 single point with band energies, 2 runs (8 atoms, 32 k-points): 9 s (bands at 1 k-point) and 22 s (bands at 19 k-points) on 4 vCPUs (Intel Xeon).", "r²SCAN+rVV10 single point with band energies, 5 runs (8 atoms, 32 k-points): from 13 s (bands at 93 k-points) to 39 s (bands at 320 k-points) on 16 vCPUs, summing to 2.1 min.", "BoltzTraP2, band interpolation and Boltzmann transport (8 atoms, 4 bands, 556 irreducible k-points): 13 s on 4 vCPUs (Intel Xeon).", "Together these used 36 vCPU-minutes."]}}